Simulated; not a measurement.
{"formula": "Cu9O2(PO4)4(OH)2", "space_group": "P-1", "property": "a calculation that gave no result", "of": {"calculation": "magnetocrystalline anisotropy", "settings": {"functional": "r2SCAN", "self-consistent": false}}, "method": {"name": "magnetocrystalline anisotropy, for the crystal as relaxed in r²SCAN+U (U = 3 eV on Cu)", "program": "dft"}, "notes": ["The remaining notes are on the crystal's structure and ground state.", "In our tests on ten oxides and oxychlorides of divalent Cu, the gap in r²SCAN with a U missed measured ones by 0.4 eV on average, and was from 1.0 too narrow to 0.4 too wide.", "r²SCAN+U can choose the wrong magnetic order, or give one to a crystal that really has none."], "structure": {"cell": {"a": 5.926, "b": 8.17, "c": 8.845, "alpha": 113.65, "beta": 102.49, "gamma": 94.31}, "sites": [["Cu", "1a", 0, 0, 0], ["Cu", "2i", 0.0256, 0.3227, 0.3569], ["Cu", "2i", 0.1804, 0.4009, 0.0565], ["Cu", "2i", 0.3179, 0.217, 0.6798], ["Cu", "2i", 0.4337, 0.179, 0.2887], ["H", "2i", 0.1307, 0.0438, 0.3784], ["P", "2i", 0.2002, 0.753, 0.4064], ["P", "2i", 0.3386, 0.7283, 0.9703], ["O", "2i", 0.0091, 0.8255, 0.3147], ["O", "2i", 0.0851, 0.5985, 0.4386], ["O", "2i", 0.1555, 0.5667, 0.9452], ["O", "2i", 0.1644, 0.2431, 0.1669], ["O", "2i", 0.221, 0.1697, 0.4343], ["O", "2i", 0.2736, 0.9093, 0.0775], ["O", "2i", 0.3331, 0.9066, 0.583], ["O", "2i", 0.3332, 0.7121, 0.7903], ["O", "2i", 0.3667, 0.6729, 0.2953], ["O", "2i", 0.414, 0.2824, 0.9357]], "relaxed_in": "r²SCAN+U (U = 3 eV on Cu)", "starting_structure": "a measured one from the Crystallography Open Database"}, "ground_state": {"method": "r²SCAN+U", "program": "dft", "energy_above_hull_meV_per_atom": 0, "magnetic_order": "antiferromagnetic"}, "notes_on_the_results": {"notes": ["The anisotropy is not settled, since second variation couldn't be solved, and self-consistent runs alone aren't made for an order of so low a symmetry. The finest k-mesh has 16 points, with a smearing of 0.05 eV."]}, "run_times": {"this_calculation": ["r²SCAN single point with force-theorem magnetic anisotropy, stopped by an error (70 atoms, 16 k-points, spin-polarised): 5.7 min on 16 vCPUs (AMD EPYC).", "r²SCAN single point (70 atoms, 16 k-points, spin-polarised): 1.8 min on 16 vCPUs (AMD EPYC).", "pymatgen, Ewald sums of magnetic dipoles: 2 s on 4 vCPUs (AMD EPYC).", "Together these used 2.0 vCPU-hours."]}}